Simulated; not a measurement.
{"title": "Diffusion of Cd through HfB₂, by Hf vacancies", "series": ["Cd in conducting borides, oxides and phosphides, on a metal's site", "Guests in HfB₂, on the Hf site"], "method": "Plane-wave PAW DFT in our DFT code, in a neutral periodic cell of the ideal crystal, of fixed size, at 0 K, with no zero-point energy or spin–orbit coupling. The learned potential PET-OMat-S 1.0 proposed starting structures, and gives none of the values. r²SCAN relaxed them with quicker settings: a 2×2×2 k-mesh, a smearing of 0.2 eV, coarser grids, larger cores for a host's late metals, and plane waves that fade out around 390 eV. r²SCAN's energies are single points at those structures, on a 5×5×5 mesh (interpolated from a coarser one) with that cutoff at 390 eV and a search for lower electronic and magnetic states, and are extrapolated from a smearing of 0.1 eV to none. PBEsol, RPBE and optB86b-vdW gave single points on the coarse mesh, with spin only where r²SCAN has moments and with those structures stretched to each one's own lattice, and take r²SCAN's correction for the mesh.", "search": "The potential found 8 forms and tried 43 paths between them. r²SCAN then made 9 relaxations, screened the saddles that could matter by single points, and made 3 climbing-image elastic bands, from bent starts. No saddle's vibrations were calculated. The search allows one vacancy, within 5.7 Å of the guest, and at most one host atom on a wrong site, so it leaves out clusters of vacancies. This is diffusion through the perfect lattice, while in a real film grain boundaries are often much faster.", "definitions": "The migration barrier is the highest saddle of the lowest path found on which the guest can travel without end, over the defect's lowest form. The pair has to travel as a whole, so the vacancy must also get round the guest, or leave it and come back. A binding energy is positive where the two attract. The activation energies are the highest saddle over the lone guest on its site, with and without the cost of making the vacancy, and hold at low temperature while few guests are paired. But where a vacancy costs less than the binding energy, most guests on these sites are paired in equilibrium, so the one with equilibrium vacancies counts from the pair, and equals the migration barrier. Clusters aren't allowed for. A guest that prefers another sort of site has to pay that difference too. A removed host atom goes to a reservoir at either of two limits. Each is where the host meets that pure element (hexagonal close-packed Hf; α-rhombohedral B) or, if that comes first, where the other element's vacancies cost nothing. Each method has its own limits, which are named as in r²SCAN. These are outer bounds, which ignore antisites, the host's other compounds and any that the guest would form. A relaxation volume is by how much the defect would swell the crystal at a fixed shape (which the bulk modulus also assumes), and directions are on the conventional cell's three axes.", "known_errors": "Against measurements, the main method's activation energies with equilibrium vacancies, taken at a pure element's chemical potential or midway between the two and not at these records' narrower limits, were 51% off on average (2.25 eV, and at worst 101% too high, for Mo in MoSi₂) for 10 cases in TiC, ZrC, NbC, NiAl, MoSi₂, TiSi₂, CoSi₂ and TiN, and 9 were too high. That misses our mark for the values. The other functionals erred alike. The cell's size and the search's limits explain a part. The rest, which wasn't tested, is probably that real samples are off stoichiometry, and diffuse by clusters of defects or along boundaries. So diffusion in a real film may be many decades faster. The barrier wasn't checked apart from the other terms. In tests, a final mesh 1.6 times as dense moved 9 barriers by 0.01 eV on average (0.4% of their size, and 0.03 eV at most), and 21 vacancies' formation energies by 0.03 eV on average (1.4% of their size, and 0.13 eV at most). Cells of twice the size moved 14 barriers by 0.09 eV on average (3.0% of their size, and 0.39 eV at most), and 12 vacancies' formation energies by 0.07 eV on average (2.3% of their size, and 0.29 eV at most). VASP in our DFT code's place moved 7 barriers by 0.01 eV on average (0.3% of their size, and 0.02 eV at most), and 4 vacancies' formation energies by 0.01 eV on average (0.3% of their size, and 0.02 eV at most). The search can miss a lower path or form. Of 53 routes that a test searched again, twice as hard and with other potentials, 4 ended with a saddle or a resting form over 0.1 eV lower, and 2 with one that much higher, by up to 23% of the barrier. Binding energies are less sure in proportion. The denser mesh moved 7 of them by 0.03 eV on average (9% of their size, and 0.06 eV at most), and the larger cells moved 10 by 0.04 eV (10%, and 0.14 eV at most).", "doubts": ["Some of these results are doubtful; see the notes after them."], "host": {"name": "HfB₂", "structure": "AlB₂ type", "space_group": "P6/mmm (191)", "r²SCAN lattice constants, Å": [3.137, 3.137, 3.479], "r²SCAN bulk modulus, GPa": 258, "supercell": "192 sites, at least 12.55 Å from their images", "formation energy, eV per atom": {"r²SCAN": -1.07, "PBEsol": -1.08, "RPBE": -0.98, "optB86b-vdW": -1.04}, "r²SCAN mean Bader charges, e": {"Hf": 1.7, "B": -0.85}, "r²SCAN chemical potentials, in eV from the pure elements'": {"Hf-rich": {"Hf": 0.0, "B": -1.6}, "B-rich": {"Hf": -3.21, "B": 0.0}}}, "values": {"migration barrier, eV": {"r²SCAN": 5.51, "PBEsol": 5.6, "RPBE": 5.29, "optB86b-vdW": 5.42}, "vacancy's formation energy, eV": {"against pure Hf": {"r²SCAN": 4.62, "PBEsol": 5.1, "RPBE": 4.33, "optB86b-vdW": 4.76}, "Hf-rich": {"r²SCAN": 4.62, "PBEsol": 5.1, "RPBE": 4.33, "optB86b-vdW": 4.76}, "B-rich": {"r²SCAN": 1.41, "PBEsol": 1.86, "RPBE": 1.39, "optB86b-vdW": 1.63}}, "activation energy with equilibrium vacancies, eV": {"Hf-rich": {"r²SCAN": 10.27, "PBEsol": 10.81, "RPBE": 9.71, "optB86b-vdW": 10.28}, "B-rich": {"r²SCAN": 7.06, "PBEsol": 7.57, "RPBE": 6.78, "optB86b-vdW": 7.15}}, "binding energy of the lowest pair, eV": {"r²SCAN": -0.14, "PBEsol": -0.11, "RPBE": -0.09, "optB86b-vdW": -0.1}, "activation energy at a fixed concentration of vacancies, eV": {"r²SCAN": 5.64, "PBEsol": 5.71, "RPBE": 5.39, "optB86b-vdW": 5.52}, "r²SCAN binding energy of a pair 5.43 Å apart, partly with the quicker settings, eV": -0.32, "the path's highest hop that moves the guest": {"in which": "the guest moves 2.57 Å", "its top over the lowest pair, eV": {"r²SCAN": 0.73, "PBEsol": 0.8, "RPBE": 0.73, "optB86b-vdW": 0.75}}, "directions": "That barrier is for travel within the (0 0 1) plane or any equivalent. A vacancy that goes further than 5.7 Å from the guest wasn't tried, and might open more directions at that barrier.", "migration barrier in all three dimensions (an upper bound), eV": {"r²SCAN": 9.1, "PBEsol": 9.23, "RPBE": 8.61, "optB86b-vdW": 8.99}, "agreement": "r²SCAN, PBEsol, RPBE and optB86b-vdW put the migration barrier from 5.29 to 5.60 eV, a spread of 6% of r²SCAN's value."}, "rates": {"about": "Each is log₁₀ of a rate in s⁻¹, as ν exp(−E/kT) with that functional's energy. ν is 4 THz, the frequency in a sine-shaped well of the limiting hop's r²SCAN height, length and mass. That leaves out the entropy and the number of equivalent hops, which can add two or more decades, and an error of 0.1 eV is 0.75 decades at 400 °C.", "one pair's passages over the highest saddle": {"100 °C": {"r²SCAN": -61.8, "PBEsol": -63.0, "RPBE": -58.9, "optB86b-vdW": -60.6}, "400 °C": {"r²SCAN": -28.6, "PBEsol": -29.3, "RPBE": -27.0, "optB86b-vdW": -28.0}, "800 °C": {"r²SCAN": -13.3, "PBEsol": -13.7, "RPBE": -12.3, "optB86b-vdW": -12.9}}}, "the lowest form, in r²SCAN": {"form": "The guest is on a site of Hf, 0.28 Å from its centre. Empty site: Hf (2.9 Å from the guest).", "guest's nearest atoms' distances, Å": {"B": [2.42, 2.42, 2.42, 2.42, 2.55, 2.55, 2.55, 2.56, 2.71, 2.71, 2.71, 2.72], "Hf": [2.99, 2.99]}, "guest's Bader charge, e": 0.74, "guest's Bader volume, Å³": 13.4, "guest's moment, μB": 0.0, "relaxation volume, Å³": 0.3, "atoms around the guest (x y z from it, Å)": "B -1.44 -0.69 1.82; B -1.44 -0.69 -1.82; B 0.13 -1.59 1.82; B 0.13 -1.59 -1.82; B 1.70 -0.67 1.78; B 1.70 -0.67 -1.78; B -1.43 1.14 1.78; B -1.43 1.14 -1.78; B 0.14 2.05 1.77; B 0.14 2.05 -1.77; B 1.71 1.15 1.77; B 1.71 1.15 -1.77; Hf -2.98 0.22 0.00; Hf 1.68 -2.48 0.00; Hf 3.25 0.24 0.00; Hf -1.42 2.94 0.00; Hf 1.69 2.93 0.00"}, "the highest saddle, in r²SCAN": {"on a hop in which": "an atom of Hf moves 3.08 Å", "that atom's nearest atoms' distances, Å": {"B": [2.16, 2.17, 2.32, 2.33, 2.7, 2.7, 2.7, 2.71], "Cd": [2.68]}, "guest's nearest atoms' distances, Å": {"B": [2.36, 2.36, 2.46, 2.46, 2.46, 2.46, 2.69, 2.69, 2.69, 2.69, 3.04, 3.04], "Hf": [2.68, 2.86, 2.86, 3.07]}, "guest's Bader charge, e": 0.48, "guest's Bader volume, Å³": 13.1, "guest's moment, μB": 0.0, "relaxation volume, Å³": 6.3, "atoms around the guest (x y z from it, Å)": "B -1.29 0.74 1.84; B -1.29 0.74 -1.84; B 0.31 1.63 1.81; B 0.31 1.63 -1.81; B -1.25 -1.09 1.81; B -1.25 -1.09 -1.82; Hf 2.32 -1.34 0.00; B 1.91 0.65 1.78; B 1.91 0.65 -1.78; B 0.39 -1.98 1.78; B 0.39 -1.98 -1.78; Hf -2.85 -0.18 0.00; Hf -1.27 2.56 0.00; B 1.90 -1.09 2.11; B 1.90 -1.09 -2.11; Hf 1.89 2.43 0.00; Hf -1.16 -2.85 0.00"}, "path": {"about": "Energies here are r²SCAN's with the quicker settings, over form A, which is the lowest with the final ones. These hops can be repeated without end, and each round advances the guest by 1.57 Å along [0 1 0] on average.", "forms": {"A": {"energy, eV": 0.0, "form": "The guest is on a site of Hf, 0.28 Å from its centre. Empty site: Hf (2.9 Å from the guest)."}}, "hops": [{"from": "A", "to": "A", "in which": "an atom of Hf moves 3.08 Å", "top, eV": 5.52}, {"from": "A", "to": "A", "in which": "the guest moves 2.57 Å", "top, eV": 0.71}]}, "notes_on_the_results": {"doubts": ["In r²SCAN the guest and a vacancy on the Hf sites still repel by 0.32 eV when 5.43 Å apart. If that comes from the cell's size, that site's solution, binding and activation energies are off by up to as much."]}, "run_times": ["r²SCAN relaxation of the perfect supercell, in our DFT code (192 atoms): 156 s on 16 vCPUs (AMD EPYC).", "r²SCAN single points at the full cutoff, on the fine mesh with a search for lower electronic states, and on the coarse mesh, in our DFT code, 2 runs (191 to 192 atoms): 618 to 820 s each on 32 vCPUs (AMD EPYC, Intel Xeon).", "single points in PBEsol, RPBE, optB86b-vdW, in our DFT code, 2 runs (191 to 192 atoms): 311 to 330 s each on 8 vCPUs (AMD EPYC).", "relaxations of a reference crystal or molecule in each functional, in our DFT code, 8 runs (2 to 36 atoms): 8 to 49 s each on 8 vCPUs (AMD EPYC, AMD EPYC 9755, Intel Xeon 6975P-C).", "a search for forms and paths with the learned potential PET-OMat-S 1.0, which only proposes structures (191 atoms): 1,234 s on 8 vCPUs (AMD EPYC).", "a stretch of the search for the lowest path, which is many r²SCAN relaxations and elastic bands, in our DFT code (191 atoms): 163 s on one H100.", "r²SCAN single points at the full cutoff, on the fine mesh with a search for lower electronic states, and on the coarse mesh, in our DFT code, 6 runs (191 to 192 atoms): 42 to 55 s each on one H100.", "single points in PBEsol, RPBE, optB86b-vdW, in our DFT code, 2 runs (191 to 192 atoms): 15 to 50 s each on one H100.", "a search for single sites' forms with the learned potential PET-OMat-S 1.0, which only proposes structures, 2 runs (191 to 192 atoms): 81 to 1,089 s each on 4 vCPUs (AMD EPYC, Intel Xeon).", "r²SCAN relaxations of one site, in our DFT code, 2 runs (191 to 192 atoms): 166 to 314 s each on 8 vCPUs (AMD EPYC, AMD EPYC 9755)."]}